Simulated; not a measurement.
{"formula": "TlI", "space_group": "Pm-3m", "property": "the optical frequencies, with the atoms that move in each", "method": {"name": "lattice dynamics at Γ, starting from the crystal as relaxed in revPBE+D3", "program": "our DFT code", "run_in": "revPBE+D3", "as_run": ["Our DFT code calculated the vibrations at Γ by perturbation theory in revPBE+D3, for the relaxed crystal."], "by_quantity": ["highest phonon at Γ without LO–TO splitting: revPBE+D3; too near zero to be told from an imaginary frequency"], "in_general": "The harmonic frequencies at the zone centre of the primitive cell are calculated in the ground state's own method and magnetic order, for a metal or an insulator. They leave out the longitudinal shift, anharmonicity and the rest of the zone, so they can't show that a crystal is stable. Against 15 or more crystals' measurements, r²SCAN's and HSE06's highest frequency was typically 2 or 3% off, more if soft. Our DFT code gives the force constants, or VASP the forces on displaced atoms, from which our own scripts take them. The scripts impose the crystal's symmetry and the acoustic sum rule, and find the modes."}, "notes": ["Our DFT code calculated the vibrations at Γ by perturbation theory in revPBE+D3, for the relaxed crystal."], "caution": "Some of these results are doubtful; see the notes after them.", "structure": {"cell": {"a": 4.345}, "sites": [["Tl", "1a", 0, 0, 0], ["I", "1b", 0.5, 0.5, 0.5]], "relaxed_in": "revPBE+D3", "starting_structure": "a calculated one from the Materials Project"}, "values": {"lowest_optical_vibration_at_Γ_in_cm⁻¹": 4, "highest_vibration_at_Γ_without_the_longitudinal_shift_in_cm⁻¹": 4}, "notes_on_the_results": {"notes": ["Optical vibrations at Γ in cm⁻¹: 4 (×3). Its kinetic energy is 62% I and 38% Tl. In a polar crystal these are the transverse frequencies.", "The lowest frequency is too near zero to tell whether the crystal would distort, since for such a vibration a real one under 20 cm⁻¹ can't be told from an imaginary one.", "Each element's frequency in cm⁻¹, if one of its atoms moved in every primitive cell, all in step, with the other atoms held, as a root mean square over sites and directions: Tl 2 and I 3. The root mean square of all the frequencies at Γ, with the three acoustic ones as zero, is 3 cm⁻¹."], "on_the_method": {"caveats": ["The lowest frequency is too near zero to tell whether the crystal would distort, since for such a vibration a real one under 20 cm⁻¹ can't be told from an imaginary one.", "D3's coefficients change steeply with this crystal's size, which may have given it a false cell, energy, modulus or magnetic order."]}}, "run_times": {"this_calculation": ["Our DFT code, revPBE+D3 DFPT Γ-point phonons with their ground state (2 atoms, 256 k-points): 6 s on 4 vCPUs (Intel Xeon)."]}}